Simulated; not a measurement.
{"formula": "BaLaCl5", "space_group": "C2/c", "property": "spin–orbit splittings at the band edges", "method": {"name": "r²SCAN with spin–orbit coupling", "program": "dft", "known_error": "In our tests on 11 semiconductors with no atom heavier than tellurium, r²SCAN's split-off energies were typically 5% under the measured ones (in Carrier and Wei, arXiv:cond-mat/0403409), while its gaps are usually too narrow, and its spin splittings have had only one test against measurement (Sakano et al., arXiv:1205.3005)."}, "notes": ["The bands, and so the gap, were made self-consistent with spin–orbit coupling, with no atom moved.", "The crystal has an inversion, which with time reversal keeps every level twofold, so no band's spins are split.", "Coordinates of k are in the reciprocal axes of the conventional cell.", "The remaining notes are on the crystal's structure and ground state.", "The gap of a halide in r²SCAN+rVV10 is typically 25 to 35% too narrow, by our tests."], "caution": "The crystal's structure or ground state is in some doubt; see the notes after the results.", "values": {"r²SCAN_gap_without_the_coupling_eV": 4.45, "r²SCAN_gap_with_the_coupling_eV": 4.38, "valence_top_at": "Γ", "conduction_bottom_at": "near k = (0.5, 0.17, 0)", "valence_spin_splitting_meV": 0, "valence_spin_splitting_coefficient_α_eV_Å": 0, "conduction_spin_splitting_meV": 0, "conduction_spin_splitting_coefficient_α_eV_Å": 0}, "structure": {"cell": {"a": 5.559, "b": 19.661, "c": 6.95, "beta": 92.97}, "sites": [["Ba", "4e", 0, 0.1747, 0.25], ["La", "4e", 0, 0.4213, 0.25], ["Cl", "4e", 0, 0.8691, 0.25], ["Cl", "8f", 0.0063, 0.3074, 0.9918], ["Cl", "8f", 0.2484, 0.464, 0.6049]], "relaxed_in": "r²SCAN+rVV10", "starting_structure": "a calculated one from the Alexandria database"}, "ground_state": {"method": "r²SCAN+rVV10", "program": "dft", "energy_above_hull_meV_per_atom": 10, "magnetic_order": "none"}, "notes_on_the_results": {"notes": ["Without the coupling, neither edge is a threefold level that lies clear of the other bands, so no split-off energy is given.", "The remaining notes are on the crystal's structure and ground state.", "Learned potentials relaxed some other structures of this formula and put them higher, and DFT didn't calculate them, so one may still be lower."]}, "run_times": {"this_property": ["r²SCAN single point (14 atoms, 36 k-points): 7 s on 4 vCPUs (AMD EPYC).", "r²SCAN single point (14 atoms, 108 k-points): 5 s on 16 vCPUs (AMD EPYC).", "r²SCAN single point with band energies (14 atoms, 36 k-points, bands at 85 k-points): 6 s on 16 vCPUs (AMD EPYC).", "r²SCAN single point with band energies (14 atoms, 36 k-points, bands at 15 k-points): 10 s on 4 vCPUs (AMD EPYC).", "r²SCAN+SOC single point with band energies (14 atoms, 36 k-points, with a search for the band edges over many further k-points): 30 s on 16 vCPUs (Intel Xeon).", "Together these used 12 vCPU-minutes."]}}